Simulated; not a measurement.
{"material": "amorphous SiO₂/largely crystalline HfO₂ with an oxide layer of Zr, at 10.9×10¹⁴ cations/cm²", "family": "thinner and thicker dipole layers between amorphous silica and largely crystalline hafnia", "design": {"dopant": "Zr", "codopant": null, "share": 50, "cations": 12}, "added_cations_1e14_per_cm2": {"Zr": 10.88}, "method": "Learned potentials made this structure. NEP89 quenched the two films, and PET-MAD relaxed them, and then, with every mass set to 25 u, melted the middle of the stack at 5000 K, held it at 3200 K for 4.5 ps, cooled it to 1400 K in 9 ps and then to 100 K, and relaxed it. r²SCAN at 500 eV (PAW, Γ point, dipole correction) then relaxed it for up to 12 steps, towards 0.12 eV/Å. Atoms tagged 0 stayed where the potentials put them, and those tagged 2 moved as one body. The undoped stacks' and crystalline oxides' values were calculated beforehand in the DFT code, with the same PAW files. A threshold shift is the vacuum step of a blank, which is the same stack with a layer of HfO₂, less this stack's. The blank's layer has as many cations as this one. What HSE06 adds to the blank is taken from a blank with eight. No cell was tested for whether bonds still join the silica to the hafnia.", "check_against_measurements": "At this dose the method failed its check. With La, Al and Y, mean shifts from the blank were 0.37 V off, where predicting no shift gives 0.29, though the three came out in the measured order. From the stack with no layer, which wasn't the check's zero, they were 0.20 V off. The measured values were interpolated or scaled from other doses, and the other elements and quantities are unchecked at this one. No measured shift was compared for Zr.", "limits": "There is no silicon channel, gate metal or fixed charge, and the layer was put at the interface by hand. The potentials have no explicit long-range electrostatics. PET-MAD's energies favour large dipoles more than r²SCAN's do, so it probably exaggerates differences between layers. The slab's free faces can set its gap. The melt's height is fixed by an assumed volume for each oxide, which the added thickness mostly repeats.", "note": "This is one small glass. Its step scatters from glass to glass by 0.6 to 1.2 V, depending on the layer, so only the mean of many is a prediction. A state's shares are as the DFT code divides it among the atoms, and another division would give other shares.", "zero_of_the_shifts": "The blank only adds HfO₂ to HfO₂, which should shift nothing, yet its vacuum step lies 0.41 ± 0.05 V from that of the stack with no layer, for an unknown cause. So the zero of these shifts is unsure by about that much, and those from the blank were mostly more negative than the measured ones. This layer's mean shift is negative from the blank and positive from the stack with no layer, so the calculation doesn't show which way it moves a threshold.", "threshold_shift_of_all_cells_V": {"mean": -0.118, "standard_error": 0.066, "cells": 128, "mean_from_the_stack_with_no_layer": 0.292}, "r2SCAN": {"vacuum_step_hafnia_less_silica_eV": -1.02, "slab_gap_eV": 4.088, "highest_filled_state_shares": {"Si": 0.01, "O": 0.95, "Hf": 0.01, "Zr": 0.04}, "lowest_empty_state_shares": {"Si": 0.01, "O": 0.33, "Hf": 0.07, "Zr": 0.6}, "threshold_shift_V": -0.823, "largest_force_left_eV_per_angstrom": 0.108, "dopants": {"Zr": {"effective_coordination_number": 5.63, "oxygen_bond_angstrom": 2.112, "share_of_its_oxygens_on_Si": 0.48, "share_of_its_oxygens_on_Hf": 0.39}}, "Si_O_Si_bridges": 37, "oxygens_on_one_Si": 21, "O_O_bonds": 0}, "structure_from_the_learned_potentials": {"cell_angstrom": [10.5, 10.5, 31.0], "elements": "Si O O O O Si O Si O O O O O O O O Si O O O O Si Si O Si Si Si Si O O O O O O O O O Si O O O Si Si O O O Si O Si Si Si Si O O Si O O O O O O O Si Si O O Si Si O Si O O Hf O O O Hf O O Hf O Hf Hf Hf O O O Hf Hf Hf O O O O O O O O O O O Hf O Hf Hf O O O Hf Hf O Hf O Hf O O O O O Hf Hf O O O O O Hf O O O O Hf Hf O Hf O O O O O O O Hf Hf O Zr Zr Zr O O Zr O O O Zr O O O O Zr O Zr Zr O O Zr O O Zr Zr O O O O O O O Zr O O", "tags": "111110011001101000000000011101110111111111001001100110110110101100000001212111111121211212121212122122221121111111212222212221112212211122221222111111111111111111111111111111111111", "positions_angstrom": [[2.656, 9.562, 11.3], [6.026, 4.584, 11.859], [0.121, 9.018, 12.459], [2.469, 8.031, 10.874], [4.704, 3.939, 14.027], [8.188, 0.898, 7.039], [1.486, 5.811, 5.39], [4.1, 3.169, 15.316], [1.449, 4.914, 14.942], [5.612, 6.841, 7.387], [10.018, 4.666, 8.649], [9.257, 0.638, 11.784], [0.574, 6.336, 17.424], [2.063, 1.444, 8.01], [8.606, 8.94, 10.728], [3.98, 1.221, 6.061], [5.26, 0.381, 6.632], [0.76, 6.857, 7.705], [5.217, 0.581, 8.233], [10.128, 4.132, 6.143], [8.543, 2.496, 7.366], [6.962, 6.324, 8.185], [1.515, 7.2, 6.299], [6.756, 0.891, 6.227], [4.861, 9.972, 9.341], [2.503, 6.416, 11.085], [0.237, 1.108, 11.345], [2.029, 0.346, 16.84], [9.312, 0.175, 6.065], [7.264, 3.5, 13.995], [6.07, 7.226, 11.788], [4.004, 5.893, 10.773], [3.102, 7.544, 6.513], [2.843, 9.727, 12.871], [3.851, 10.37, 10.528], [2.837, 1.534, 17.628], [6.254, 9.494, 9.968], [0.738, 5.318, 13.497], [1.341, 10.424, 10.495], [0.073, 1.713, 9.795], [6.403, 5.682, 9.562], [7.596, 5.962, 16.79], [1.259, 4.335, 6.104], [4.125, 8.691, 8.648], [1.551, 5.746, 9.961], [7.865, 5.227, 7.32], [2.407, 1.551, 6.38], [0.158, 3.905, 13.053], [5.674, 7.301, 13.39], [0.943, 5.465, 8.526], [9.067, 4.085, 7.398], [7.718, 9.146, 9.388], [1.188, 4.536, 19.839], [0.387, 9.993, 7.929], [9.114, 9.548, 12.148], [1.74, 7.853, 15.084], [1.448, 0.438, 5.684], [1.052, 1.542, 12.612], [5.844, 8.728, 14.237], [7.754, 7.709, 8.618], [10.068, 6.414, 13.769], [8.077, 10.421, 8.384], [5.615, 5.869, 10.967], [6.121, 4.488, 13.472], [0.643, 8.482, 5.747], [5.111, 9.277, 6.308], [0.287, 9.986, 6.306], [4.492, 8.036, 7.191], [2.027, 2.975, 5.646], [0.948, 0.635, 8.93], [1.867, 4.512, 7.607], [1.824, 5.974, 12.478], [8.488, 9.776, 24.071], [0.875, 6.259, 21.678], [4.608, 9.769, 25.558], [3.777, 4.386, 19.976], [10.297, 1.023, 21.494], [9.052, 4.491, 19.825], [8.431, 6.341, 18.18], [2.437, 6.224, 20.21], [8.27, 2.817, 17.942], [5.095, 8.111, 21.535], [0.654, 1.014, 25.168], [2.443, 9.78, 20.061], [7.373, 1.027, 23.788], [8.775, 6.254, 21.854], [3.999, 7.523, 16.284], [5.905, 1.022, 25.182], [7.526, 6.355, 20.101], [3.245, 6.26, 24.077], [3.574, 9.771, 21.84], [1.799, 9.762, 25.596], [9.145, 8.006, 19.92], [4.608, 6.263, 25.559], [3.702, 4.377, 16.41], [1.8, 6.259, 25.596], [6.104, 2.689, 21.612], [7.053, 6.275, 25.61], [1.803, 2.76, 25.595], [1.224, 7.969, 19.754], [4.658, 4.519, 23.594], [0.656, 8.012, 25.173], [4.654, 1.017, 23.596], [0.655, 4.512, 25.172], [2.323, 2.744, 20.291], [3.792, 1.196, 19.976], [4.611, 2.771, 25.551], [6.085, 6.355, 21.655], [7.52, 2.713, 20.006], [10.35, 7.99, 21.54], [6.482, 4.736, 16.728], [5.053, 0.982, 21.51], [3.188, 10.205, 15.92], [10.21, 4.52, 21.487], [9.901, 1.026, 23.585], [3.52, 2.796, 21.968], [9.905, 8.02, 23.589], [4.658, 8.011, 23.599], [9.858, 9.775, 25.542], [5.904, 4.522, 25.184], [8.491, 6.275, 24.077], [3.541, 6.133, 21.942], [7.376, 8.023, 23.792], [7.054, 2.773, 25.604], [7.05, 9.773, 25.601], [8.851, 9.809, 21.873], [5.063, 4.508, 21.556], [6.187, 9.815, 21.754], [2.127, 1.012, 23.78], [9.859, 6.27, 25.55], [9.051, 1.172, 19.91], [8.489, 2.776, 24.073], [3.244, 9.763, 24.079], [0.884, 9.704, 21.646], [7.805, 9.842, 20.124], [1.195, 9.804, 17.888], [9.902, 4.524, 23.588], [2.131, 8.01, 23.787], [7.375, 4.528, 23.793], [2.127, 4.511, 23.782], [8.764, 2.832, 21.866], [9.861, 2.772, 25.544], [5.906, 8.019, 25.186], [3.243, 2.763, 24.074], [8.792, 4.982, 16.193], [7.62, 3.014, 15.859], [7.437, 9.33, 15.673], [10.415, 8.22, 14.302], [0.855, 2.809, 21.726], [5.247, 2.203, 16.002], [4.974, 8.105, 17.958], [6.562, 4.542, 20.05], [8.845, 9.828, 18.207], [3.818, 7.847, 20.022], [3.56, 8.795, 14.54], [4.071, 7.135, 13.476], [6.466, 0.829, 19.722], [9.616, 2.634, 15.593], [1.298, 1.002, 20.046], [0.821, 2.559, 14.418], [5.52, 2.778, 18.564], [10.203, 8.25, 18.075], [2.394, 6.164, 16.344], [3.126, 6.062, 18.231], [7.954, 0.807, 16.062], [9.962, 4.511, 17.962], [2.74, 2.445, 14.872], [7.012, 7.41, 16.361], [4.881, 4.638, 18.134], [9.624, 1.238, 17.393], [5.784, 6.353, 18.601], [6.545, 8.255, 19.838], [5.953, 9.759, 17.094], [9.448, 8.562, 16.066], [0.363, 2.788, 17.98], [3.865, 9.72, 18.538], [0.733, 0.816, 15.948], [4.818, 1.009, 17.878], [8.446, 9.233, 13.618], [6.426, 6.006, 14.036]]}, "structure_after_r2SCAN": {"cell_angstrom": [10.5, 10.5, 31.0], "elements": "Si O O O O Si O Si O O O O O O O O Si O O O O Si Si O Si Si Si Si O O O O O O O O O Si O O O Si Si O O O Si O Si Si Si Si O O Si O O O O O O O Si Si O O Si Si O Si O O Hf O O O Hf O O Hf O Hf Hf Hf O O O Hf Hf Hf O O O O O O O O O O O Hf O Hf Hf O O O Hf Hf O Hf O Hf O O O O O Hf Hf O O O O O Hf O O O O Hf Hf O Hf O O O O O O O Hf Hf O Zr Zr Zr O O Zr O O O Zr O O O O Zr O Zr Zr O O Zr O O Zr Zr O O O O O O O Zr O O", "tags": "111110011001101000000000011101110111111111001001100110110110101100000001212111111121211212121212122122221121111111212222212221112212211122221222111111111111111111111111111111111111", "positions_angstrom": [[2.652, 9.549, 11.258], [6.037, 4.499, 11.719], [0.208, 9.005, 12.309], [2.503, 8.022, 10.803], [4.802, 3.888, 13.872], [8.188, 0.898, 7.039], [1.486, 5.811, 5.39], [4.232, 3.073, 15.142], [1.523, 4.792, 14.805], [5.612, 6.841, 7.387], [10.018, 4.666, 8.649], [9.315, 0.645, 11.785], [0.774, 6.292, 17.211], [2.063, 1.444, 8.01], [8.649, 8.96, 10.67], [3.98, 1.221, 6.061], [5.26, 0.381, 6.632], [0.76, 6.857, 7.705], [5.217, 0.581, 8.233], [10.128, 4.132, 6.143], [8.543, 2.496, 7.366], [6.962, 6.324, 8.185], [1.515, 7.2, 6.299], [6.756, 0.891, 6.227], [4.861, 9.972, 9.341], [2.561, 6.412, 11.022], [0.271, 1.133, 11.307], [2.192, 0.332, 16.646], [9.312, 0.175, 6.065], [7.369, 3.401, 13.782], [6.174, 7.153, 11.644], [4.041, 5.885, 10.643], [3.102, 7.544, 6.513], [2.848, 9.674, 12.829], [3.849, 10.383, 10.517], [3.024, 1.504, 17.426], [6.254, 9.49, 9.97], [0.811, 5.259, 13.372], [1.354, 10.421, 10.448], [0.069, 1.723, 9.766], [6.425, 5.584, 9.488], [7.781, 5.898, 16.523], [1.259, 4.335, 6.104], [4.125, 8.691, 8.648], [1.556, 5.734, 9.954], [7.865, 5.227, 7.32], [2.407, 1.551, 6.38], [0.243, 3.862, 12.877], [5.807, 7.234, 13.246], [0.943, 5.465, 8.526], [9.067, 4.085, 7.398], [7.713, 9.15, 9.372], [1.447, 4.465, 19.605], [0.387, 9.993, 7.929], [9.194, 9.54, 12.072], [1.928, 7.75, 14.929], [1.448, 0.438, 5.684], [1.169, 1.523, 12.519], [5.985, 8.663, 14.07], [7.754, 7.709, 8.618], [10.175, 6.384, 13.64], [8.077, 10.421, 8.384], [5.641, 5.808, 10.871], [6.221, 4.409, 13.317], [0.643, 8.482, 5.747], [5.111, 9.277, 6.308], [0.287, 9.986, 6.306], [4.492, 8.036, 7.191], [2.027, 2.975, 5.646], [0.948, 0.635, 8.93], [1.867, 4.512, 7.607], [1.948, 5.95, 12.436], [8.779, 9.718, 23.807], [1.137, 6.206, 21.429], [4.898, 9.711, 25.293], [4.028, 4.334, 19.742], [10.541, 0.981, 21.223], [9.3, 4.471, 19.573], [8.62, 6.27, 17.91], [2.682, 6.163, 19.976], [8.465, 2.808, 17.712], [5.353, 8.059, 21.273], [0.944, 0.956, 24.904], [2.654, 9.726, 19.827], [7.664, 0.969, 23.524], [9.045, 6.204, 21.6], [4.185, 7.452, 16.091], [6.196, 0.964, 24.918], [7.774, 6.292, 19.85], [3.536, 6.202, 23.813], [3.845, 9.717, 21.573], [2.089, 9.704, 25.332], [9.376, 7.94, 19.659], [4.898, 6.205, 25.295], [3.852, 4.274, 16.24], [2.091, 6.201, 25.332], [6.37, 2.632, 21.354], [7.344, 6.217, 25.346], [2.094, 2.702, 25.331], [1.468, 7.916, 19.51], [4.948, 4.461, 23.33], [0.946, 7.954, 24.909], [4.944, 0.959, 23.332], [0.946, 4.454, 24.908], [2.578, 2.692, 20.048], [4.053, 1.162, 19.718], [4.901, 2.713, 25.287], [6.353, 6.306, 21.394], [7.752, 2.66, 19.745], [10.6, 7.933, 21.276], [6.654, 4.686, 16.468], [5.312, 0.927, 21.25], [3.346, 10.149, 15.758], [10.481, 4.463, 21.219], [10.191, 0.968, 23.32], [3.798, 2.732, 21.711], [10.196, 7.962, 23.325], [4.949, 7.953, 23.335], [10.149, 9.717, 25.278], [6.195, 4.464, 24.92], [8.782, 6.217, 23.813], [3.817, 6.078, 21.688], [7.666, 7.965, 23.527], [7.344, 2.715, 25.34], [7.341, 9.715, 25.337], [9.112, 9.763, 21.597], [5.332, 4.455, 21.301], [6.454, 9.758, 21.501], [2.418, 0.954, 23.516], [10.15, 6.212, 25.286], [9.308, 1.108, 19.591], [8.78, 2.718, 23.809], [3.534, 9.705, 23.814], [1.133, 9.65, 21.399], [8.033, 9.781, 19.862], [1.37, 9.789, 17.696], [10.193, 4.466, 23.324], [2.422, 7.952, 23.523], [7.666, 4.471, 23.529], [2.418, 4.453, 23.518], [9.045, 2.752, 21.585], [10.152, 2.714, 25.28], [6.197, 7.961, 24.922], [3.534, 2.705, 23.81], [8.97, 4.915, 15.926], [7.744, 2.928, 15.648], [7.638, 9.284, 15.522], [10.635, 8.177, 14.135], [1.12, 2.752, 21.483], [5.408, 2.117, 15.782], [5.169, 8.039, 17.76], [6.807, 4.482, 19.79], [8.993, 9.74, 17.933], [4.069, 7.772, 19.767], [3.75, 8.742, 14.406], [4.204, 7.071, 13.32], [6.707, 0.774, 19.475], [9.736, 2.557, 15.396], [1.548, 0.957, 19.809], [0.958, 2.556, 14.296], [5.77, 2.72, 18.302], [10.418, 8.189, 17.839], [2.588, 6.074, 16.142], [3.339, 5.997, 18.004], [8.093, 0.77, 15.894], [10.151, 4.464, 17.681], [2.885, 2.336, 14.712], [7.204, 7.351, 16.119], [5.104, 4.576, 17.908], [9.779, 1.197, 17.2], [6.001, 6.284, 18.372], [6.774, 8.202, 19.574], [6.118, 9.697, 16.887], [9.663, 8.507, 15.873], [0.556, 2.75, 17.705], [4.053, 9.66, 18.311], [0.888, 0.77, 15.757], [5.012, 0.942, 17.664], [8.563, 9.186, 13.528], [6.553, 5.925, 13.87]]}, "run_times": ["melt and quench of 2 cells with the learned potential PET-MAD, 64 runs (180 atoms): 3,702 to 5,894 s each on 4 vCPUs (AMD EPYC, Intel Xeon).", "r²SCAN relaxation, 128 runs (180 atoms): 91 to 1,520 s each on 16 vCPUs (AMD EPYC, Intel Xeon).", "HSE06 single point, 4 runs (180 atoms): 464 to 622 s each on 16 vCPUs (AMD EPYC)."]}